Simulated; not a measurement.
{"formula": "Ru3RhGa4", "space_group": "Pmmm", "property": "Bader charges", "method": {"name": "r²SCAN, with Bader's analysis of the density", "program": "our DFT code", "known_error": "In our tests on over 100 crystals, our DFT code's and VASP's mean charges of an element differed by 0.01 e in the median, and by about 0.3 e at most, in perchlorates, where our DFT code's match a calculation with all the electrons."}, "notes": ["A Bader charge is not an oxidation state: in a salt it's usually smaller, and in an alloy it also counts how the atoms share the space.", "Our own script averages the atoms' charges, and gives any maximum of the density on a bond between two like atoms of a non-metal or metalloid to those atoms.", "Electrons between the atoms, as in an electride, count as an atom's unless the density has a maximum there."], "values": {"mean_charges_e": {"Ru": -0.58, "Rh": -0.66, "Ga": 0.6}, "mean_basin_volumes_Å3": {"Ru": 16.2, "Rh": 16.2, "Ga": 10.7}}, "structure": {"cell": {"a": 2.994, "b": 4.243, "c": 8.483}, "sites": [["Ru", "1a", 0, 0, 0], ["Ru", "2r", 0, 0.5, 0.2522], ["Rh", "1c", 0, 0, 0.5], ["Ga", "1f", 0.5, 0.5, 0], ["Ga", "1h", 0.5, 0.5, 0.5], ["Ga", "2s", 0.5, 0, 0.2475]], "relaxed_in": "r²SCAN", "starting_structure": "a calculated one from the Alexandria database"}, "ground_state": {"method": "r²SCAN", "program": "our DFT code", "energy_above_hull_meV_per_atom": 3, "magnetic_order": "none"}, "run_times": {"this_property": ["Our DFT code, r²SCAN single point with Bader charges (8 atoms, 864 k-points): 41 s on 4 vCPUs (AMD EPYC)."]}}